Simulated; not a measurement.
{"formula": "FePd6Te", "space_group": "P4/mmm", "property": "optical response and colour of a metal", "method": {"name": "r²SCAN", "program": "dft", "known_error": "In our tests on 21 metals, its reflectance near 633 nm missed the measured one by 4 percentage points in the median, but by 19 to 28 in copper, TiN and AuAl₂, and in an earlier test by 38 in VN."}, "notes": ["The spectrum is that of independent particles, without local fields or spin–orbit coupling. The free electrons' damping isn't calculated, but taken as 0.1 eV. The transitions between bands are smeared by 0.1 eV, and their lifetimes, which would smooth peaks and dips, are left out.", "A reflectance is a flat surface's at normal incidence, and the colour is that of its mirror reflection in daylight. They and ε are means over polarisations. The film is free-standing and has that mean ε, and the sunlight is AM1.5G. The sphere is far smaller than the wavelength, and a value for a range is a mean over photon energy.", "These are the figures of the magnetic order that is given, and can change much with that order. The plasma energy and colour can be far off if the moments are false.", "The lowest plasmon is taken as the first energy at which ε₁ rises through zero with an ε₂ under 2, or under 5 if that zero is sharp.", "The remaining notes are on the crystal's structure and ground state.", "r²SCAN can give a metal moments that are too large, or that the real one lacks, and can choose the wrong order."], "structure": {"cell": {"a": 3.962, "c": 7.926}, "sites": [["Fe", "1a", 0, 0, 0], ["Pd", "1c", 0.5, 0.5, 0], ["Pd", "1d", 0.5, 0.5, 0.5], ["Pd", "4i", 0, 0.5, 0.2339], ["Te", "1b", 0, 0, 0.5]], "relaxed_in": "r²SCAN", "starting_structure": "a calculated one from the Alexandria database"}, "values": {"unscreened_plasma_energy_of_free_electrons_eV": 3.41, "least_unscreened_plasma_energy_over_polarisations_eV": 3.08, "polarisation_of_plasmon_and_onset": "across c", "lowest_plasmon_eV": null, "interband_onset_eV": null, "reflectance_percent": {"450 nm": 63, "550 nm": 63, "633 nm": 65, "650 nm": 64}, "permittivity_at_633_nm": {"ε1": -7.6, "ε2": 31}, "interband_ε2": {"0.5 eV": 67, "0.75 eV": 54, "1 eV": 48, "1.25 eV": 43, "1.5 eV": 38, "2 eV": 29, "3 eV": 12, "5 eV": 5.2}, "plasmonic_quality_−ε1/ε2_at_633_nm": 0.25, "colour_CIELAB": {"L*": 84, "a*": 1, "b*": 1, "C*": 1}, "sunlight_absorbed_by_an_opaque_piece_percent": 36, "daylight_through_a_10_nm_film_percent": 17, "width_of_hyperbolic_range_eV": 0.0, "absorption_of_a_small_sphere_in_water_um2_per_um3": {"400 to 700 nm": 14, "700 to 1350 nm": 3.6}, "mean_interband_ε2_from_800_to_2500_nm": 49}, "ground_state": {"method": "r²SCAN", "program": "dft", "energy_above_hull_meV_per_atom": 58, "magnetic_order": "ferromagnetic"}, "notes_on_the_results": {"notes": ["The free electrons' plasma energy is 3.41 eV (3.6 across c and 3.1 along c). The plasmon is given for light polarised across c, where the crystal conducts best. That polarisation's ε₁ first rises through zero at 7.11 eV, but with an ε₂ of 4.0 that is too damped to count as a plasmon. With such a loss a zero counts only if its width is under a fifth of its energy, and this one's width is more than that energy. That polarisation has no plasmon up to 24 eV.", "For light polarised across c, the ε₂ of the transitions between bands is already over 1 at 0.3 eV, the lowest energy that is looked at, so no onset is given.", "At 633 nm, depending on the polarisation, it reflects 64% across c and 67% along c, a contrast of 3 points.", "The absorption of a small sphere of it in water has no strong, clear peak between 0.5 and 5 eV, but rises to 94 μm² per μm³ by 5 eV. The sphere's plasmon needs ε₁ near −3.5 and a small ε₂.", "From 0.54 eV to 1.43 eV, ε₁ is negative for one polarisation and positive for another, and that is the widest of several such stretches. But to count as hyperbolic it has to be larger in size than ε₂ in both, and no such range is 0.05 eV wide. Within that stretch it comes nearest at 1.28 eV, where ε is −4.3 + 40i across c and 10 + 50i along c."]}, "run_times": {"this_property": ["r²SCAN single point with independent-particle optics (8 atoms, 784 k-points, 196-point k-mesh for the optics, 148 bands, k·p interpolation between the k-points, spin-polarised): 2.7 min on 4 vCPUs (AMD EPYC)."]}}